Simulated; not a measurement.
{"formula": "As2S3", "space_group": "P2_1/c", "property": "point defect", "of": {"defect": "Mg on As's site", "site": ["As", "4e", 0.0992, 0.3075, 0.2342]}, "method": {"name": "r²SCAN+rVV10 supercell at one k-point, searched from several starting structures in PBEsol, corrected for its size, and set against HSE06's band edges", "program": "VASP 6.6.1, with our DFT code for the band edges and the permittivity, and pydefect 0.10.1 for the correction", "known_error": "Twenty-four acceptors' levels were 0.26 eV from measured ones on average, and mostly too deep; formation energies were 0.5 eV off for Schottky and Frenkel pairs, nearly all in halides, and a like calculation of neutral oxygen vacancies was 0.8 eV off."}, "notes": ["Charges from +3 to −1 were calculated, in a supercell of 60 atoms whose images lie 9.6 Å apart. There, at one mean-value k-point, away from Γ, VASP relaxed 16 defect structures with PBEsol, and then, with r²SCAN+rVV10, the best at each charge that the defect held. A relaxation stops, often at its first step in the second functional, once it is predicted to gain under 4 meV more in the first or 8 meV in the second, and that gain is counted. One that runs out of steps may have up to 50 meV left. The size correction (after Kumagai and Oba) uses a static permittivity of 5.7 to 12.7 by axis. Of two sites it is on the one that is lowest at a charge of −1, by 0.15 eV in PBEsol. Its other charges were started only there, and on another site its levels may differ.", "The remaining notes are on the crystal's structure and ground state.", "The gap in r²SCAN+rVV10 is typically 20 to 30% too narrow, by our tests."], "caution": "Some of these results are doubtful; see the notes after them.", "structure": {"cell": {"a": 4.28, "b": 9.634, "c": 12.196, "beta": 110.07}, "sites": [["As", "4e", 0.0992, 0.3075, 0.2342], ["As", "4e", 0.3762, 0.179, 0.0129], ["S", "4e", 0.0569, 0.7061, 0.1224], ["S", "4e", 0.1672, 0.1028, 0.1517], ["S", "4e", 0.3865, 0.6222, 0.9007]], "relaxed_in": "r²SCAN+rVV10", "starting_structure": "a measured one from the Crystallography Open Database"}, "values": {"host_band_gap_eV": 2.72, "stable_charges": [3, 1, -1], "transition_levels": [{"charges": "+3/+1", "above_valence_band_eV": 0.27, "below_conduction_band_eV": 2.45}, {"charges": "+1/-1", "above_valence_band_eV": 0.96, "below_conduction_band_eV": 1.76}], "formation_energy_with_fermi_level_at_valence_band_top_eV": {"+3": 0.22, "+2": 0.6, "+1": 0.76, "-1": 2.68}, "formation_energy_with_fermi_level_in_mid_gap_eV": 1.32, "growth_for_these_energies": {"favours_the_defect": "most", "chemical_potentials_from_elements_at_0_K_eV": {"Mg": -3.38, "As": -0.41}, "in_equilibrium_with": ["solid MgS₂ (structure by analogy)", "solid MgS from the Materials Project"]}}, "ground_state": {"method": "r²SCAN+rVV10", "program": "our DFT code", "energy_above_hull_meV_per_atom": 0, "magnetic_order": "none"}, "notes_on_the_results": {"notes": ["Aligned by the mean electrostatic potential, HSE06's valence-band top lies 0.35 eV below r²SCAN+rVV10's, and its conduction-band bottom 0.29 eV above r²SCAN+rVV10's, whose gap is 2.09 eV with the supercell's settings. Unless it is said below, a deep level stays put while those edges move, so its depth changes by that edge's shift.", "The level (+3/+1) takes more than one electron at once (negative U), and there the charge +2 lies 0.11 eV higher. The level (+1/−1) takes more than one electron at once (negative U), and there the charge 0 lies 0.20 eV higher with its hole self-trapped (and its self-interaction taken out).", "At a charge of −1, it has 4 S at 2.41 to 2.63 Å, where As had 3 S at 2.27 to 2.29 Å, and lies 0.3 Å off the site. At a charge of +1, it has 5 S at 2.44 to 2.69 Å, where As had 3 S at 2.27 to 2.29 Å, and lies 1.6 Å off the site, and 2 S atoms have moved 0.9 to 1.1 Å off their sites. At a charge of +3, it has 6 S at 2.52 to 2.99 Å, where As had 3 S at 2.27 to 2.29 Å, and lies 1.9 Å off the site, and one S atom has moved 2.0 Å off its site.", "The following capture's numbers are only for information, and aren't settled, since one of its two states is never stable. At a charge of 0 the defect can capture an electron from the conduction-band bottom, which frees 1.96 eV. The atoms then move, by 5.6 amu^½ Å in mass-weighted distance, and give 0.48 eV to phonons, so the emission peaks at 1.48 eV. Of that relaxation, 0.07 eV is the correction for the cell's size, mostly for the ions' polarisation beyond it. The motion and its forces are only those within the cell. By the forces that set off that motion, the phonons' mean energy is 28 meV, and so the Huang–Rhys factor is 17. That makes the band 0.27 eV wide at half its height in the cold, and 0.39 eV at 300 K. The two states' parabolas cross 1.1 eV up, which is the classical barrier to capture without light. Any error in HSE06's gap passes into these energies. This capture is at the level (0/−1), 0.76 eV above the valence-band top and 1.96 eV below the conduction-band bottom. That isn't among the levels above, since the state at a charge of 0 misses being stable by 0.20 eV where it comes nearest. In that state the hole traps itself. It is shared by two S, which close from 3.74 to 3.23 Å and hold 42% and 30% of its orbital.", "At a charge of +3 at least one starting structure didn't settle, or rearranged the whole cell, and is left out. That near the valence-band top, and at so high a charge, (+3/+1) may not lie in the gap at all, given the error of the correction for the cell's size.", "With the Fermi level at the valence-band top, the formation energy is 1.92 eV at a charge of 0. By these runs that charge is never stable.", "With the Fermi level less than 0.04 eV below the conduction-band bottom its energy is below zero, so it would form until it had pushed the Fermi level back.", "The level (+3/+1) lies inside r²SCAN's own valence band, and would leave the gap if it moved with that edge to HSE06's. This Mg has no valence electron left to give once the defect's charge is −1, so at +1 and +3 the further holes are on the host's atoms, some of which may have formed a new bond. Only the nearest neighbours are listed, so longer bonds may be left out. HSE06 often makes so wide a gap too narrow, by a few tenths of an eV or, in the widest, by over 2 eV, so levels may lie further from one edge or both than is given, and one just inside the true gap may be missed. The edges' error also passes into the formation energies of charged states, and of those with a shallow or localised carrier."]}, "run_times": {"this_property": ["Our DFT code, r²SCAN single point (20 atoms, 20 k-points): 9 s on 4 vCPUs (AMD EPYC).", "Our DFT code, r²SCAN single point (20 atoms, 84 k-points): 10 s on 16 vCPUs (AMD EPYC).", "Our DFT code, r²SCAN single point with band energies, 4 runs (20 atoms): from 6 s (20 k-points, bands at 37 k-points) to 14 s (20 k-points, bands at 72 k-points) on 16 vCPUs (AMD EPYC), summing to 38 s.", "Our DFT code, HSE06 single point with band energies (20 atoms, 24 k-points, bands at 1 k-point): 3.0 min on 16 vCPUs (AMD EPYC).", "Our DFT code, r²SCAN DFPT Γ-point phonons, permittivity and Born charges with their ground state (20 atoms, 45 k-points, 45-point k-mesh for the density and further k-points of its own for the field's response): 2.1 min on 16 vCPUs (AMD EPYC).", "pydefect, finite-size charge corrections, 24 runs: 2 to 6 s each on 4 vCPUs, summing to 79 s.", "Its runs, timed or not, include those on the perfect crystal, and any on an element, but not those behind its hull of competing phases."]}}